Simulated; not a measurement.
{"formula": "CsMnPuCl6", "space_group": "P312", "property": "band gap", "method": {"name": "HSE06, without phonons or spin–orbit coupling", "program": "dft", "known_error": "We have no test on such magnets, and in our tests on four magnetic dioxides of actinides HSE06 missed the measured gap by 0.3 eV on average."}, "notes": ["The least direct gap is taken within one spin.", "Excitations within a partly filled d shell can absorb light far below this gap.", "Spin–orbit coupling, which is left out, splits a partly filled f shell, and may change this gap markedly.", "The remaining notes are on the crystal's structure and ground state.", "A partly filled 5f shell has several states in r²SCAN, and a calculation can end in one that is up to 0.1 eV per atom above the lowest, with another gap and another ranking of the magnetic orders.", "r²SCAN puts the filled 5f levels of plutonium too high and the empty ones too low, so the real gap may be much wider than r²SCAN's, as it was by 1.5 to 2 eV in our tests of three dioxides.", "r²SCAN+U+rVV10 can choose the wrong magnetic order, or give one to a crystal that really has none."], "caution": "The crystal's structure or ground state is in some doubt; see the notes after the results.", "values": {"band_gap_eV": 3.6, "gap_type": "indirect", "valence_top_at": "Γ", "conduction_bottom_at": "M", "least_direct_gap_eV": 3.65, "least_direct_gap_at": "M", "band_gap_with_spin_orbit_eV": null, "sizes_of_the_largest_moments_within_atomic_spheres_μB": {"Pu": 4.71, "Mn": 4.5}}, "structure": {"cell": {"a": 6.866, "c": 7.567}, "sites": [["Cs", "1a", 0, 0, 0], ["Mn", "1d", "1/3", "2/3", 0.5], ["Pu", "1f", "2/3", "1/3", 0.5], ["Cl", "6l", 0.0195, 0.3812, 0.6976]], "relaxed_in": "r²SCAN+U+rVV10 (U = 1.7 eV on Mn)", "starting_structure": "a calculated one from the Alexandria database"}, "ground_state": {"method": "r²SCAN+U+rVV10", "program": "dft", "energy_above_hull_meV_per_atom": 70, "band_gap_eV": 1.09, "band_gap_with_spin_orbit_eV": 0.94, "magnetic_order": "ferrimagnetic"}, "notes_on_the_results": {"notes": ["Both edges belong to the spin of the negative moments.", "HSE06 with spin–orbit coupling isn't set up here for magnets. The change that the coupling makes in r²SCAN+U+rVV10 would leave a gap of 3.45 eV, but what it does to this partly filled shell there needn't hold in HSE06.", "The remaining notes are on the crystal's structure and ground state.", "The ground state's moments on plutonium are the spins alone, without the orbital moments that spin–orbit coupling brings. The real moments on plutonium, and their order, may be quite different, or they may vanish.", "A distortion to a lower symmetry shifts atoms by up to 0.03 Å, which is averaged out in the structure that is given."]}, "run_times": {"this_property": ["HSE06 single point with band energies, 2 runs (9 atoms, 3×3×3 k-mesh, bands at 5 k-points, spin-polarised): 4.6 to 6.5 min each on 16 vCPUs (Intel Xeon).", "PBEsol+U single point, 2 runs (9 atoms, 12 k-points, spin-polarised): 12 to 29 s each on 4 vCPUs (Intel Xeon).", "PBEsol+U search for the lowest filling of the orbitals (9 atoms, 12 k-points, spin-polarised, light settings): 44 s on 4 vCPUs (Intel Xeon).", "Together these used 3.0 vCPU-hours."]}}